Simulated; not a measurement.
{"formula": "MnCu5Ga2", "space_group": "P4/mmm", "property": "plasma frequency and Fermi velocity", "method": {"name": "r²SCAN", "program": "The DFT code and BoltzTraP2 26.3.1", "known_error": "In our tests on 28 metals, its plasma frequencies missed the measured ones by 13% in the median and were mostly too high, most of all in the magnets Fe and FeSn, at 1.7 and 2.6 times the measured."}, "notes": ["BoltzTraP2 interpolated the bands from 105 irreducible k-points. The sums over the Fermi surface are at 300 K, without spin–orbit coupling. The plasma frequency is Drude's, unscreened. All electrons are taken to have one mean free path λ, which isn't calculated. Correlations that make electrons heavier are left out.", "These are the figures of the magnetic order that is given, and can change much with that order.", "The remaining notes are on the crystal's structure and ground state.", "r²SCAN can give a metal moments that are too large, or that the real one lacks, and can choose the wrong order."], "caution": "The crystal's structure or ground state is in some doubt; see the notes after the results.", "structure": {"cell": {"a": 4.171, "c": 5.781}, "sites": [["Mn", "1a", 0, 0, 0], ["Cu", "1d", 0.5, 0.5, 0.5], ["Cu", "4i", 0, 0.5, 0.2575], ["Ga", "1b", 0, 0, 0.5], ["Ga", "1c", 0.5, 0.5, 0]], "relaxed_in": "r²SCAN", "starting_structure": "a calculated one from the Open Quantum Materials Database"}, "values": {"plasma_frequency_eV": 5.48, "rms_fermi_velocity_1e5_m_per_s": 7.81, "resistivity_times_mean_free_path_1e-16_ohm_m2": 13.6, "lowest_plasma_frequency_eV": 3.63, "highest_plasma_frequency_eV": 6.2, "resistivity_times_mean_free_path_along_best_axis_1e-16_ohm_m2": 10.9, "resistivity_times_mean_free_path_along_worst_axis_1e-16_ohm_m2": 27.5}, "ground_state": {"method": "r²SCAN", "program": "dft", "energy_above_hull_meV_per_atom": 34, "magnetic_order": "antiferromagnetic"}, "notes_on_the_results": {"notes": ["The plasma frequency is 6.20 eV in the ab plane and 3.63 along c, with a root mean square of 5.48. On their own k-mesh, these sums have 0.24 states per eV and atom at the Fermi level.", "The resistivity times λ is 10.9 × 10⁻¹⁶ Ω m² in the ab plane and 27.5 along c, with a harmonic mean of 13.6.", "The remaining notes are on the crystal's structure and ground state.", "Against the structure on which the magnetic orders were first compared, the lowest one's relaxation strains the crystal by up to 2.2%."]}, "run_times": {"this_property": ["r²SCAN single point with band energies, 3 runs (16 atoms, 432 k-points, spin-polarised): from 26 s (bands at 50 k-points) to 95 s (bands at 320 k-points) on 16 vCPUs (AMD EPYC), summing to 2.7 min.", "BoltzTraP2, band interpolation and Boltzmann transport, 2 runs (16 atoms, 14 bands): 11 s (50 irreducible k-points) and 13 s (105 irreducible k-points) on 4 vCPUs (AMD EPYC).", "Together these used 44 vCPU-minutes."]}}